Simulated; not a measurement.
{"material": "amorphous SiO₂/largely crystalline HfO₂ with an oxide layer of Pr, at 3.6×10¹⁴ cations/cm²", "family": "thinner and thicker dipole layers between amorphous silica and largely crystalline hafnia", "design": {"dopant": "Pr", "codopant": null, "share": 50, "cations": 4}, "added_cations_1e14_per_cm2": {"Pr": 3.63}, "method": "Learned potentials made this structure. NEP89 quenched the two films, and PET-MAD relaxed them, and then, with every mass set to 25 u, melted the middle of the stack at 5000 K, held it at 3200 K for 4.5 ps, cooled it to 1400 K in 9 ps and then to 100 K, and relaxed it. r²SCAN in our DFT code at 500 eV (PAW, Γ point, dipole correction) then relaxed it for up to 12 steps, towards 0.12 eV/Å. Atoms tagged 0 stayed where the potentials put them, and those tagged 2 moved as one body. The undoped stacks' and crystalline oxides' values were calculated beforehand in our DFT code, with the same PAW files. A threshold shift is the vacuum step of a blank, which is the same stack with a layer of HfO₂, less this stack's. The learned potential is poor for open 4f shells, so it melted La in place of Pr, and only the DFT relaxation tells the two apart. There Pr is trivalent, with its 4f electrons held in the core, so their levels are left out of the gap. The blank's layer has as many cations as this one. What HSE06 adds to the blank is taken from a blank with eight. No cell was tested for whether bonds still join the silica to the hafnia.", "check_against_measurements": "At this dose the method failed its check. With La, Al and Y, mean shifts from the blank were 0.165 V off, where predicting no shift gives 0.166, though the three came out in the measured order. From the stack with no layer, which wasn't the check's zero, they were 0.05 V off. The measured values were interpolated or scaled from other doses, and the other elements and quantities are unchecked at this one. No measured shift was compared for Pr.", "limits": "There is no silicon channel, gate metal or fixed charge, and the layer was put at the interface by hand. The potentials have no explicit long-range electrostatics. PET-MAD's energies favour large dipoles more than r²SCAN's do, so it probably exaggerates differences between layers. The slab's free faces can set its gap. The melt's height is fixed by an assumed volume for each oxide, which the added thickness mostly repeats.", "note": "This is one small glass. Its step scatters from glass to glass by 0.6 to 1.2 V, depending on the layer, so only the mean of many is a prediction. A state's shares are as our DFT code divides it among the atoms, and another division would give other shares.", "caution": "Some of these results are doubtful; see the notes after them.", "zero_of_the_shifts": "The blank only adds HfO₂ to HfO₂, which should shift nothing, yet its vacuum step lies 0.21 ± 0.05 V from that of the stack with no layer, for an unknown cause. So the zero of these shifts is unsure by about that much, and those from the blank were mostly more negative than the measured ones.", "threshold_shift_of_all_cells_V": {"mean": -0.309, "standard_error": 0.072, "cells": 127, "mean_from_the_stack_with_no_layer": -0.095}, "r2SCAN": {"vacuum_step_hafnia_less_silica_eV": 0.077, "slab_gap_eV": 4.037, "highest_filled_state_shares": {"O": 0.95, "Si": 0.0, "Hf": 0.05, "Pr": 0.0}, "lowest_empty_state_shares": {"O": 0.65, "Si": 0.25, "Hf": 0.04, "Pr": 0.06}, "threshold_shift_V": -1.328, "largest_force_left_eV_per_angstrom": 1.06, "dopants": {"Pr": {"effective_coordination_number": 4.98, "oxygen_bond_angstrom": 2.4, "share_of_its_oxygens_on_Si": 0.65, "share_of_its_oxygens_on_Hf": 0.47}}, "Si_O_Si_bridges": 42, "oxygens_on_one_Si": 12, "O_O_bonds": 0}, "structure_from_the_learned_potentials": {"cell_angstrom": [10.5, 10.5, 28.0], "elements": "O O Si O O O O O O Si Si Si Si O O Si O Si O O O Si Si O O Si O O Si O O O O Si O Si Si O O Si O O O O O O O O Si O O O Si O O O O Si Si Si Si O Si Si O O O O O Si O O Hf O O Hf O Hf Hf O O O Hf Hf O O Hf O Hf O Hf O O O Hf O Hf O O O O O Hf O O O O O O O O O O O O O O O O Hf O O Hf Hf O O O Hf O O Hf Hf O O O Hf O O Hf Hf O Hf Hf Hf Pr O O O O Pr Pr O O Pr", "tags": "1100100101001000111011101110101010011110011010010110010101100001001110102121212121212111222222121111122122221112111121111112112222112222122121221111111111", "positions_angstrom": [[7.591, 1.645, 11.603], [4.354, 8.962, 9.817], [0.344, 5.976, 6.185], [9.718, 9.804, 5.373], [0.899, 4.866, 10.81], [4.152, 6.838, 7.872], [7.251, 0.693, 5.258], [8.437, 4.269, 11.215], [0.529, 8.757, 7.492], [7.152, 0.083, 11.354], [0.458, 9.596, 8.864], [3.5, 6.407, 6.445], [6.683, 4.378, 14.418], [6.832, 5.11, 6.735], [0.654, 3.058, 7.916], [5.507, 4.121, 6.603], [6.932, 10.391, 9.743], [9.404, 8.456, 11.329], [7.813, 5.69, 9.039], [6.113, 8.684, 7.877], [1.388, 2.238, 10.398], [4.349, 2.926, 9.345], [7.853, 5.664, 10.61], [4.323, 5.068, 5.988], [0.007, 8.111, 12.418], [3.326, 10.311, 10.114], [3.601, 3.814, 14.533], [5.189, 3.599, 8.111], [0.356, 2.069, 9.18], [5.562, 2.706, 5.731], [6.06, 3.792, 12.974], [8.28, 10.356, 7.461], [5.888, 10.339, 12.314], [6.818, 10.139, 8.144], [4.544, 0.043, 5.341], [1.974, 3.724, 10.711], [3.057, 4.694, 13.303], [5.207, 3.338, 10.714], [9.853, 8.979, 9.851], [5.759, 1.071, 5.895], [3.595, 9.379, 7.492], [4.961, 5.745, 17.009], [3.062, 3.9, 9.51], [9.48, 6.137, 7.114], [0.55, 4.171, 16.695], [8.721, 3.647, 7.465], [3.735, 7.748, 5.483], [1.911, 9.6, 9.686], [0.486, 8.895, 5.858], [9.412, 2.228, 9.908], [8.696, 6.93, 11.152], [1.92, 6.02, 6.662], [4.563, 8.34, 8.296], [9.802, 2.596, 12.645], [1.916, 9.595, 5.413], [3.928, 1.31, 9.47], [0.292, 7.362, 5.288], [5.437, 4.603, 11.731], [10.295, 1.946, 14.131], [8.717, 0.44, 5.989], [3.476, 9.358, 5.863], [0.119, 4.393, 5.706], [10.071, 3.192, 6.7], [8.827, 2.654, 11.364], [9.642, 1.796, 5.988], [0.574, 0.648, 8.488], [4.217, 5.487, 12.363], [3.364, 0.005, 11.702], [10.292, 0.35, 14.178], [8.234, 5.179, 7.602], [8.286, 9.508, 11.814], [5.866, 0.78, 7.491], [6.624, 5.935, 21.216], [1.259, 2.626, 14.304], [4.875, 7.048, 20.925], [6.116, 7.145, 16.443], [6.622, 4.562, 22.688], [4.658, 4.644, 18.55], [1.376, 3.271, 22.316], [8.197, 3.427, 17.395], [3.126, 4.562, 22.687], [6.171, 5.867, 14.724], [8.375, 8.521, 22.312], [6.592, 1.945, 17.007], [1.377, 9.776, 20.729], [8.331, 0.767, 17.134], [8.397, 4.925, 18.69], [10.116, 0.656, 19.062], [3.123, 5.935, 21.213], [3.124, 9.812, 22.688], [10.125, 0.688, 21.212], [10.124, 4.564, 22.688], [3.125, 2.121, 22.742], [6.625, 7.371, 22.741], [1.278, 4.608, 18.613], [1.376, 4.526, 20.732], [9.362, 4.952, 15.77], [10.167, 5.899, 19.03], [6.963, 8.536, 17.922], [5.293, 0.349, 16.856], [3.224, 0.087, 18.982], [8.373, 4.526, 20.733], [8.375, 3.271, 22.315], [8.288, 4.601, 14.105], [10.125, 2.123, 22.74], [3.124, 7.37, 22.738], [4.875, 1.8, 20.925], [10.125, 7.374, 22.74], [10.218, 3.335, 19.001], [2.974, 5.702, 19.154], [10.186, 6.5, 14.926], [8.373, 9.776, 20.728], [2.076, 9.346, 16.609], [10.17, 9.003, 17.714], [4.488, 8.36, 17.325], [2.944, 8.948, 14.092], [8.374, 7.05, 20.924], [8.098, 6.02, 16.892], [6.575, 5.594, 19.148], [9.868, 2.146, 17.457], [6.699, 0.452, 19.118], [9.467, 2.619, 15.362], [1.313, 10.158, 18.298], [6.624, 0.685, 21.215], [3.516, 1.114, 15.151], [2.933, 3.608, 17.683], [10.124, 9.814, 22.681], [1.376, 8.521, 22.312], [4.874, 9.773, 20.731], [1.376, 1.802, 20.925], [8.471, 9.744, 18.485], [2.445, 2.677, 15.92], [4.876, 4.524, 20.73], [6.625, 2.121, 22.741], [6.625, 9.812, 22.687], [4.875, 8.519, 22.314], [1.226, 1.36, 17.064], [8.374, 1.802, 20.924], [3.124, 0.685, 21.216], [3.898, 9.607, 15.792], [1.374, 7.051, 20.923], [5.121, 9.768, 18.603], [10.124, 5.936, 21.216], [4.876, 3.27, 22.314], [0.577, 8.813, 14.833], [1.973, 5.796, 13.559], [6.335, 5.811, 11.138], [6.362, 3.067, 15.345], [5.598, 2.93, 18.288], [10.367, 5.665, 12.718], [4.538, 8.266, 12.781], [2.752, 3.494, 12.155], [5.426, 8.466, 14.913], [4.337, 1.636, 13.066]]}, "structure_after_r2SCAN": {"cell_angstrom": [10.5, 10.5, 28.0], "elements": "O O Si O O O O O O Si Si Si Si O O Si O Si O O O Si Si O O Si O O Si O O O O Si O Si Si O O Si O O O O O O O O Si O O O Si O O O O Si Si Si Si O Si Si O O O O O Si O O Hf O O Hf O Hf Hf O O O Hf Hf O O Hf O Hf O Hf O O O Hf O Hf O O O O O Hf O O O O O O O O O O O O O O O O Hf O O Hf Hf O O O Hf O O Hf Hf O O O Hf O O Hf Hf O Hf Hf Hf Pr O O O O Pr Pr O O Pr", "tags": "1100100101001000111011101110101010011110011010010110010101100001001110102121212121212111222222121111122122221112111121111112112222112222122121221111111111", "positions_angstrom": [[7.648, 1.646, 11.63], [4.369, 8.952, 9.805], [0.344, 5.976, 6.185], [9.718, 9.804, 5.373], [0.832, 5.036, 10.652], [4.152, 6.838, 7.872], [7.251, 0.693, 5.258], [8.593, 4.257, 11.24], [0.529, 8.757, 7.492], [7.052, 0.148, 11.351], [0.458, 9.596, 8.864], [3.5, 6.407, 6.445], [6.945, 4.574, 14.367], [6.832, 5.11, 6.735], [0.654, 3.058, 7.916], [5.507, 4.121, 6.603], [6.907, 10.448, 9.723], [9.333, 8.522, 11.352], [7.912, 5.694, 9.046], [6.113, 8.684, 7.877], [1.421, 2.369, 10.388], [4.343, 2.953, 9.371], [7.972, 5.623, 10.617], [4.323, 5.068, 5.988], [-0.078, 8.259, 12.485], [3.308, 10.276, 10.014], [3.451, 4.186, 14.508], [5.189, 3.599, 8.111], [0.38, 2.075, 9.191], [5.562, 2.706, 5.731], [6.242, 3.88, 13.031], [8.28, 10.356, 7.461], [5.711, 10.436, 12.191], [6.818, 10.139, 8.144], [4.544, 0.043, 5.341], [1.929, 3.921, 10.62], [3.118, 5.041, 13.19], [5.156, 3.306, 10.786], [9.853, 9.031, 9.884], [5.759, 1.071, 5.895], [3.595, 9.379, 7.492], [5.204, 5.906, 16.896], [3.088, 3.98, 9.473], [9.48, 6.137, 7.114], [0.968, 4.237, 16.588], [8.721, 3.647, 7.465], [3.735, 7.748, 5.483], [1.935, 9.524, 9.562], [0.486, 8.895, 5.858], [9.446, 2.196, 9.918], [8.764, 6.931, 11.158], [1.92, 6.02, 6.662], [4.563, 8.34, 8.296], [9.957, 2.497, 12.616], [1.916, 9.595, 5.413], [3.884, 1.323, 9.461], [0.292, 7.362, 5.288], [5.561, 4.572, 11.762], [10.532, 1.851, 14.065], [8.717, 0.44, 5.989], [3.476, 9.358, 5.863], [0.119, 4.393, 5.706], [10.071, 3.192, 6.7], [8.91, 2.624, 11.399], [9.642, 1.796, 5.988], [0.574, 0.648, 8.488], [4.405, 5.58, 12.306], [3.159, -0.147, 11.588], [10.3, 0.284, 14.23], [8.234, 5.179, 7.602], [8.117, 9.475, 11.783], [5.866, 0.78, 7.491], [6.932, 6.139, 21.147], [1.638, 2.201, 14.091], [5.183, 7.253, 20.856], [6.335, 7.327, 16.322], [6.93, 4.766, 22.619], [4.977, 4.845, 18.481], [1.684, 3.476, 22.247], [8.735, 3.676, 17.399], [3.434, 4.767, 22.618], [6.444, 6.081, 14.604], [8.683, 8.726, 22.243], [6.91, 2.151, 17.017], [1.686, 9.981, 20.66], [8.626, 0.998, 17.091], [8.55, 5.247, 18.584], [10.425, 0.743, 19.0], [3.432, 6.139, 21.144], [3.432, 10.016, 22.619], [10.433, 0.893, 21.143], [10.433, 4.769, 22.62], [3.433, 2.326, 22.674], [6.933, 7.576, 22.672], [1.608, 4.767, 18.549], [1.684, 4.73, 20.663], [9.621, 4.956, 15.733], [10.429, 5.987, 18.921], [7.293, 8.731, 17.798], [5.609, 0.577, 16.869], [3.539, 0.254, 18.895], [8.681, 4.731, 20.664], [8.683, 3.475, 22.246], [8.572, 4.764, 14.029], [10.433, 2.328, 22.671], [3.432, 7.575, 22.669], [5.183, 2.004, 20.856], [10.433, 7.579, 22.671], [10.888, 3.296, 18.976], [3.292, 5.888, 19.078], [10.539, 6.491, 14.96], [8.681, 9.98, 20.659], [2.415, 9.394, 16.627], [10.43, 9.218, 17.463], [4.817, 8.552, 17.274], [3.073, 9.591, 14.057], [8.682, 7.255, 20.855], [8.313, 6.168, 16.755], [6.795, 5.975, 19.076], [10.258, 2.262, 17.452], [7.026, 0.635, 19.056], [9.908, 2.743, 15.287], [1.651, 10.279, 18.251], [6.932, 0.89, 21.146], [3.882, 1.448, 15.286], [3.341, 3.698, 17.675], [10.432, 10.019, 22.612], [1.684, 8.726, 22.243], [5.182, 9.977, 20.662], [1.684, 2.007, 20.856], [8.77, 9.935, 18.395], [2.668, 2.912, 15.95], [5.184, 4.728, 20.661], [6.934, 2.326, 22.672], [6.933, 10.017, 22.618], [5.183, 8.723, 22.245], [1.56, 1.438, 16.988], [8.682, 2.007, 20.855], [3.432, 0.89, 21.147], [4.184, 9.887, 15.779], [1.682, 7.256, 20.854], [5.46, 9.926, 18.557], [10.432, 6.141, 21.147], [5.184, 3.475, 22.245], [0.77, 8.871, 15.001], [2.214, 6.358, 13.24], [6.439, 5.724, 11.052], [6.751, 3.405, 15.479], [6.224, 3.293, 18.375], [10.463, 5.918, 12.674], [4.48, 8.457, 12.718], [2.615, 3.818, 12.129], [5.504, 8.614, 14.815], [3.526, 1.577, 13.011]]}, "notes_on_the_results": {"known_limit": "Where our DFT code holds a lanthanide's 4f shell in the core, it uses pslibrary's PAW files with an added f projector. That projector was set by agreement with VASP, so a repeat in VASP isn't wholly independent. "}, "run_times": ["melt and quench of 2 cells with the learned potential PET-MAD, 64 runs (154 atoms): 2,975 to 7,373 s each on 4 vCPUs (AMD EPYC, Intel Xeon).", "r²SCAN relaxation in our DFT code, 128 runs (154 atoms): 126 to 710 s each on 16 vCPUs (AMD EPYC, Intel Xeon).", "HSE06 single point in our DFT code, 4 runs (154 atoms): 412 to 942 s each on 16 vCPUs (AMD EPYC, Intel Xeon)."]}